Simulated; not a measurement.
{"formula": "CeB2O4Cl", "space_group": "P-1", "property": "surface energy and band edges", "of": {"face": "(0 0 1)", "termination": "Cl, with Ce at 1.90 Å beneath it as cut"}, "method": {"name": "r²SCAN+U (U = 1 eV on Ce) on a slab, with HSE06 for the band edges that are marked so", "program": "dft", "known_error": "Magnets with a gap are untested, and on ten faces of other crystals ionisation energies were on average 0.8 eV too low in r²SCAN and 0.4 eV off in HSE06, and up to 1.7 and 1.1 too low. No slab in those tests had a U."}, "notes": ["The slab was started in the crystal's magnetic order, and no other was tried at the face.", "The moments are sizes, for each element's outermost atoms, however deep those lie. Each is within a sphere whose radius is about 0.4 of its atom's shortest bond, so a change in that bond at the face changes the value by that alone.", "The cut breaks 7.5 Ce–Cl (2.96 Å) bonds per nm², for the two new faces together.", "The slab is bare and stoichiometric. A learned potential (PET-OMat) chose its cut and starting positions, from which r²SCAN+U relaxed it, with its middle held. A reconstruction may have been missed.", "The remaining notes are on the crystal's structure and ground state.", "In our tests on UO₂, CeO₂ and CeF₃, the gap in r²SCAN+U was about 1 to 3 eV too narrow (against the measured gaps in Chen and Kaltsoyannis, J. Phys. Chem. C 126, 11426, 2022; Lukens et al., Chemical Science, 2023; and Itoh et al., Journal of Luminescence, 2009).", "r²SCAN+U can choose the wrong magnetic order, or give one to a crystal that really has none."], "caution": "Some of these results are doubtful; see the notes after them.", "structure": {"cell": {"a": 4.221, "b": 6.601, "c": 8.135, "alpha": 82.23, "beta": 89.12, "gamma": 72.21}, "sites": [["Ce", "2i", 0.2067, 0.0366, 0.2205], ["B", "2i", 0.1691, 0.348, 0.8529], ["B", "2i", 0.4336, 0.4396, 0.1932], ["O", "2i", 0.0956, 0.466, 0.1766], ["O", "2i", 0.1621, 0.1528, 0.9211], ["O", "2i", 0.3689, 0.7615, 0.792], ["O", "2i", 0.4815, 0.3722, 0.8185], ["Cl", "2i", 0.1471, 0.2013, 0.5436]], "relaxed_in": "r²SCAN+U (U = 1 eV on Ce)", "starting_structure": "a measured one from the Crystallography Open Database", "slab": {"atoms": 48, "thickness_A": 24.2, "surface_cell": {"a": 4.22, "b": 6.6, "gamma": 72.2}}}, "values": {"surface_energy_J_per_m2": 0.28, "ionisation_energy_eV": 6.35, "electron_affinity_eV": 4.39, "ionisation_energy_hse06_eV": 7.64, "electron_affinity_hse06_eV": 3.04, "gap_at_face_eV": 1.96, "tensile_surface_stress_averaged_over_directions_N_per_m": 0.3, "outer_atoms_move_out_from_slab_middle_A": {"Cl": -0.03}, "moment_within_spheres_of_topmost_atoms_μB": {"Ce": 0.95}, "their_moment_within_spheres_in_the_crystal_μB": {"Ce": 0.95}}, "ground_state": {"method": "r²SCAN+U", "program": "dft", "energy_above_hull_meV_per_atom": 0, "magnetic_order": "ferromagnetic", "kind_of_order_is_decided_in_this_method": false}, "notes_on_the_results": {"notes": ["In HSE06 the crystal and the slab may have their open shells in different states, so its band edges are less sure.", "In the slab's middle, the orbitals that have a U started from the crystal's own filling. Near its faces they went on from a thinner slab's, which had started from that too. The free atoms were slightly shaken. Some or all of the outer Ce ions ended in another filling than the crystal's. The outer ions' other fillings weren't searched, and one may lie lower.", "The remaining notes are on the crystal's structure and ground state.", "The magnetic order is undecided, since the lowest states are too close to rank with confidence.", "The gap depends on the order: in r²SCAN+U and on the same k-points, another state, with opposed spins and no net moment, has a gap that is 0.06 eV wider."]}, "run_times": {"this_property": ["The learned potential PET-OMat, first guess at the structure, which DFT may not use (16 atoms): 14 s on 4 vCPUs (AMD EPYC).", "The learned potential PET-OMat, screening and relaxations of candidate slabs, 3 runs (at most 96 atoms): from 2.5 min (1 face) to 16 min (17 faces) on 16 vCPUs (AMD EPYC), summing to 21 min.", "r²SCAN+U relaxation in a fixed cell, 9 runs (spin-polarised): from 1.9 min (16 atoms, 60 k-points, 7 steps) to 11 min (48 atoms, 8 k-points, cell with vacuum, 10 steps) on 16 vCPUs, summing to 56 min.", "r²SCAN+U single point, 12 runs (spin-polarised): from 14 s (16 atoms, 60 k-points) to 3.5 min (48 atoms, 15 k-points, cell with vacuum) on 16 vCPUs, summing to 18 min.", "r²SCAN+U single point with band energies, 3 runs (48 atoms, spin-polarised, cell with vacuum): from 5.3 min (15 k-points, bands at 26 k-points) to 6.8 min (15 k-points, bands at 35 k-points) on 16 vCPUs (AMD EPYC), summing to 18 min.", "r²SCAN+U single point with band energies (16 atoms, 40 k-points, bands at 1 k-point, spin-polarised): 60 s on 4 vCPUs (AMD EPYC).", "HSE06 single point with band energies (16 atoms, 40 k-points, bands at 2 k-points, spin-polarised): 7.0 min on 16 vCPUs (AMD EPYC).", "HSE06 single point, 3 runs (32 atoms, 6 k-points, spin-polarised, cell with vacuum): 24 to 38 min each on 16 vCPUs (AMD EPYC), summing to 88 min.", "HSE06 single point, with its SCF unconverged, 2 runs (32 atoms, 6 k-points, spin-polarised, cell with vacuum): 77 s to 3.8 min each on 16 vCPUs (AMD EPYC).", "Together these used 57 vCPU-hours.", "These runs were for 3 cuts of its faces together."]}}